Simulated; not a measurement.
{"fragment": "Rh(CH2CHCHCH2)Cp", "formula": "RhC9H11", "covered_by": "NH*, 9 in the cell, or 5.7 a nm²", "abbreviations": {"Cp": "cyclopentadienyl, C5H5"}, "face": "Rh(111)", "about": "Part of a network of reactions for the thermal atomic layer deposition of Rh on itself. The slab was cut from the crystal at rev-vdW-DF2's lattice (a = 3.811 Å), and is 6.6 Å thick, with its lowest 50% of atoms held. In rev-vdW-DF2's tests of this slab with Cl, CO and an adatom, a finer k-mesh than the energies' moved an energy of adsorption by up to 0.01 eV (0.6%), a wider cell (where the site was the same) by 0.04 eV (2.1%), and more held layers by 0.06 eV (3.0%), where the percentages are of those energies' mean size. The clean slab has no moment in rev-vdW-DF2, but r²SCAN+rVV10 has a magnetic state that is 3 meV an atom lower, which isn't used.", "method": "Plane-wave PAW DFT in our DFT code. rev-vdW-DF2 made the structures and vibrations, from starts that learned potentials proposed, and r²SCAN+rVV10, optB88-vdW and RPBE are single points on those structures. optB88-vdW is close kin to rev-vdW-DF2, so their agreement shows little. RPBE has no dispersion, so it binds large fragments too weakly, to the slab and to each other. A star marks what is adsorbed. Energies are electronic, with no zero-point energy unless they say so. PET-MAD ran with D3 dispersion. The slab is Rh100, with its lowest 50 atoms held, in a cell of 1.57 nm² by 27.5 Å, with a dipole correction. Its k-mesh is 2×2 shifted for structures and 3×3 for energies, which are extrapolated from a Gaussian smearing of 0.2 eV. Each energy had a search for lower electronic states. rev-vdW-DF2's also tested for a magnet, and the other methods have spin only where it found one. In a bond or a structure the slab's atoms are marked (s) and the layer's (l), and z is from the slab's highest atom under the layer alone. Atoms count as bonded within 1.22 times the sum of their covalent radii plus 0.1 Å, and hollows of different stacking aren't told apart. Wavenumbers are with the slab held still, so by the reduced mass the stretch of a bond to one of its atoms is too low, by up to about half where that atom is much the lighter. The layer is held still too, so the stretch of a heavy atom's bond to one of its light atoms can be several times too low. The layer's copies are spectators, and whatever the equation names is added to them. Every structure has that same count, which stay whole on the slab but are arranged anew, and its energy is taken against the layer alone, as its own search arranged it, which needn't be the lowest way. What is added can squeeze the spectators into the rest of a small cell, which can cost more than on a wide face at this coverage. Only a metal atom that is added, bare or in a complex, may bond to spectators, and not if one of its ligands is their like. Any other bond to one counts as another species, and so as another step. Whether such a layer would form, or last at a process's temperature, isn't tested here.", "the_layer_alone_in_rev-vdW-DF2": {"copies_by_their_bonds": {"N to 3 Rh": 9}}, "known_errors": ["Against 9 binding energies of H, O and small molecules on Ru, Rh and Ir, derived from measurements, the mean absolute error was 0.33 eV (29% of the mean size) in rev-vdW-DF2, 0.49 (43%) in r²SCAN+rVV10, 0.33 (29%) in optB88-vdW and 0.29 (25%) in RPBE. In rev-vdW-DF2, all of them were too strong. RPBE's error is mostly that of NH₃ and two alkanes, which it binds too weakly or not at all. In rev-vdW-DF2, 7 differences between them of over 0.2 eV (0.61 on average) were 25% off, and 100% had the right sign. So rev-vdW-DF2 missed our pass mark (0.2 eV and 25%, with differences under 50% off and 85% right in sign). Trends between faces are barely tested. No measured case had a halogen, a precursor or a large ligand, or was on Mo or a compound.", "In all 26 whole reactions that were checked against tabulated enthalpies (of metal halides, carbonyls and RuO₄), all four methods put the way from the gaseous precursor to the film too far uphill, by a mean 1.6 to 1.9 eV a molecule (47% to 57% of the mean size). Their spread doesn't show this error, and how it's shared among the steps is unknown.", "That check is of clean faces. Among spectators only two values were checked, water's binding among O on Ru and CO's barrier to burning among O on Rh (with 0.44 of a layer, against the measured 0.5), and the mean absolute error was 0.18 eV (20% of the mean size) in rev-vdW-DF2, 0.33 (37%) in r²SCAN+rVV10, 0.18 (21%) in optB88-vdW and 0.27 (30%) in RPBE. These are too few for a pass.", "A lower arrangement may exist. A fragment that is no step's reactant has seldom had such a start.", "Of 161 random states and tops on covered faces, a search twice as long from another seed found one lower by over 0.1 eV for 29 (18%), by 1.12 eV at most, and only a higher one for 25. It found one for 1 of the 2 that had none.", "In 14 random cases with no spin in the narrower cells, VASP's r²SCAN+rVV10 gave the saddles' heights over their two ends within 0.008 eV of this program's on average (1.0% of their mean size), and 0.04 eV at worst."], "search": "The learned potential PET-MAD relaxed 56 starts, and then 32 changes to the lowest. The starts brought the free molecule down onto the layer or into a hole in it, or took its poses from the clean face, so a lower form may lie behind a barrier. One more had DFT's state on the clean face, held while the spectators settled. Another learned potential relaxed the lowest again. DFT relaxed 6 of the proposed structures.", "reaction": "Rh(CH2CHCHCH2)Cp(g) → Rh(CH2CHCHCH2)(Cp)*", "its_energy_eV": {"covered": {"rev-vdW-DF2": -1.03, "r²SCAN+rVV10": -1.47, "optB88-vdW": -1.05, "RPBE": 1.56, "range": "3.03 eV, 237% of their mean size (0.44 eV without RPBE)", "signs": "differ, but only by RPBE's"}, "clean": {"rev-vdW-DF2": -2.83, "r²SCAN+rVV10": -3.29, "optB88-vdW": -2.8, "RPBE": -0.57}}, "rise_from_the_clean_face_eV": {"rev-vdW-DF2": 1.8, "r²SCAN+rVV10": 1.82, "optB88-vdW": 1.75, "RPBE": 2.13, "range": "0.38 eV, 20% of their mean size (0.07 eV without RPBE)", "signs": "agree"}, "entrance": "PET-MAD pressed the molecule through the layer onto the slab and lifted it off in several ways, and DFT relaxed only the highest point of the lowest one or two, with the height of its centre held and springs that keep its bonds from stretching far, which can raise it. A point whose layer then moved by over 0.8 Å is passed over, so the easiest way in may be lower. It lay 4.6 Å from the slab, and at -0.17 eV against the free molecule in rev-vdW-DF2. So no clear barrier over the gas was seen, but the potential may hide one further in.", "in_rev-vdW-DF2": {"bonded": "Rh to 4 Rh; C to 1 Rh (×4)", "bonded_on_the_clean_face": "Rh to 3 Rh; C to 1 Rh (×5)", "bonds_to_the_slab_Å": {"Rh1–Rh(s)": [2.52, 2.56, 2.81, 3.12], "C12–Rh(s)": [2.17], "C16–Rh(s)": [2.17], "C18–Rh(s)": [2.09], "C20–Rh(s)": [2.21]}, "own_bonds_Å": {"Rh1–C2": 2.21, "Rh1–C5": 2.16, "C2–C5": 1.42, "Rh1–C7": 2.17, "C5–C7": 1.44, "Rh1–C9": 2.23, "C7–C9": 1.41, "Rh1–C14": 2.15, "C12–C14": 1.5, "C14–C16": 1.49, "C16–C18": 1.49, "C12–C20": 1.44, "C18–C20": 1.47}, "bader_charge_e": -0.18, "bader_charges_e": {"Rh1": 0.33, "C2": -0.1, "C5": -0.09, "C7": -0.08, "C9": -0.1, "C12": -0.07, "C14": -0.07, "C16": -0.08, "C18": -0.09, "C20": -0.11}, "work_function_eV": {"the_layer_alone": 3.68, "with_it": 3.43}, "wavenumbers_cm-1": "57 71 100 103 125 144 167 197 222 273 287 311 324 382 388 411 459 577 584 601 707 722 736 745 765 790 831 850 857 874 891 898 909 913 916 952 982 1006 1023 1029 1039 1166 1190 1210 1211 1234 1304 1313 1360 1405 1452 1467 2891 2982 3006 3018 3023 3026 3032 3045 3070 3099 3105", "to_the_nearest_spectators_Å": ["H3–H(l) 2.43", "H3–H(l) 2.63", "H8–H(l) 2.70"], "structure_Å": "Rh1 0.00 0.00 1.89; C2 1.51 -0.25 3.48; H3 2.44 -0.75 3.23; H4 0.97 -0.65 4.34; C5 1.38 1.12 3.10; H6 2.20 1.64 2.60; C7 0.10 1.76 3.15; H8 -0.02 2.72 2.64; C9 -1.04 1.03 3.57; H10 -2.02 1.46 3.37; H11 -0.99 0.32 4.40; C12 -0.39 -3.15 2.17; H13 0.57 -3.52 2.54; C14 -0.92 -1.82 2.58; H15 -0.82 -1.66 3.67; C16 -2.33 -1.82 2.09; H17 -3.04 -1.13 2.56; C18 -2.75 -3.23 1.89; H19 -3.65 -3.61 2.38; C20 -1.51 -4.02 1.92; H21 -1.50 -5.10 2.13; Rh(s) 0.78 -1.14 -0.23; Rh(s) -0.59 1.28 -0.25; Rh(s) 2.03 1.17 -0.17; Rh(s) -1.89 -1.08 0.11; Rh(s) -0.53 -3.45 0.02; Rh(s) -3.22 -3.43 -0.14; H(l) 3.32 -2.75 2.17; H(l) 4.83 -0.29 2.21; H(l) 2.01 4.44 2.17"}, "doubts": ["Some of these results are doubtful; see the notes after them."], "notes_on_the_results": {"doubts": ["Rh(CH2CHCHCH2)(Cp)* has a ring that lies on the surface, and holds its Rh by only one carbon, so it's well on the way to splitting.", "In rev-vdW-DF2 2 of 6 starts of Rh(CH2CHCHCH2)(Cp)* didn't stay as they were. The lowest of those became Rh(CH2CHCHCH2)* + (Cp)*, 0.42 eV below the given state, which may be short-lived.", "Rh(CH2CHCHCH2)(Cp)* on the clean face has a ring that lies on the slab, and holds its Rh by only one carbon, so it's well on the way to splitting.", "In rev-vdW-DF2 2 of 5 starts of Rh(CH2CHCHCH2)(Cp)* on the clean face didn't stay as they were. The lowest of those became Rh(CH2CHCHCH2)* + (Cp)*, 0.44 eV below the given state, which may be short-lived."]}, "run_times": ["a search for a fragment's layers with the learned potential PET-MAD (162 atoms): 2,649 s on 16 vCPUs (AMD EPYC).", "anneals by molecular dynamics, and relaxations with a learned potential, and not DFT (118 atoms): 111 s on one shared H100.", "relaxations with a learned potential, and not DFT, 2 runs (118 to 139 atoms): 1 to 2 s each on one shared H100.", "rev-vdW-DF2 relaxation of a slab in our DFT code, 10 runs (118 to 139 atoms): 83 to 2,094 s each on 16 vCPUs (AMD EPYC, Intel Xeon).", "rev-vdW-DF2 single point on a slab in our DFT code, with a search for lower electronic states, 6 runs (118 to 139 atoms): 78 to 3,636 s each on 16 vCPUs (AMD EPYC, Intel Xeon).", "a search for a fragment's poses with the learned potential PET-MAD (121 atoms): 1,165 s on 16 vCPUs (AMD EPYC).", "a search for a fragment's poses among spectators with the learned potential PET-MAD (139 atoms): 1,633 s on 16 vCPUs (Intel Xeon).", "a search for spectators' places around a held fragment with the learned potential PET-MAD (139 atoms): 188 s on 16 vCPUs (AMD EPYC).", "r²SCAN+rVV10 single point on a slab in our DFT code, with a search for lower electronic states, 4 runs (118 to 139 atoms): 411 to 658 s each on 16 vCPUs (AMD EPYC, Intel Xeon).", "optB88-vdW single point on a slab in our DFT code, with a search for lower electronic states, 4 runs (118 to 139 atoms): 117 to 265 s each on 16 vCPUs (AMD EPYC, Intel Xeon).", "RPBE single point on a slab in our DFT code, with a search for lower electronic states, 4 runs (118 to 139 atoms): 104 to 151 s each on 16 vCPUs (AMD EPYC, Intel Xeon).", "rev-vdW-DF2 force constants of an adsorbate by finite differences in our DFT code, 4 runs (139 atoms): 1,139 to 2,427 s each on 16 vCPUs (AMD EPYC, Intel Xeon).", "rev-vdW-DF2 relaxation with a molecule's height held in our DFT code, with the learned potential PET-MAD choosing the steps, 2 runs (139 atoms): 723 to 1,797 s each on 16 vCPUs (Intel Xeon).", "a run of our DFT code that needed more memory (139 atoms): 406 s on 16 vCPUs (Intel Xeon).", "rev-vdW-DF2 single point on a slab in our DFT code, with a search for lower electronic states (139 atoms): 511 s on 32 vCPUs (AMD EPYC)."]}